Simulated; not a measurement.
{"formula": "Mg5Au2Zn", "space_group": "Pbam", "property": "plasma frequency and Fermi velocity", "method": {"name": "r²SCAN", "program": "The DFT code and BoltzTraP2 26.3.1", "known_error": "In our tests on 28 metals, its plasma frequencies missed the measured ones by 13% in the median and were mostly too high, most of all in the magnets Fe and FeSn, at 1.7 and 2.6 times the measured."}, "notes": ["BoltzTraP2 interpolated the bands from 2184 irreducible k-points. The sums over the Fermi surface are at 300 K, without spin–orbit coupling. The plasma frequency is Drude's, unscreened. All electrons are taken to have one mean free path λ, which isn't calculated. Correlations that make electrons heavier are left out."], "structure": {"cell": {"a": 5.819, "b": 11.245, "c": 4.461}, "sites": [["Mg", "2a", 0, 0, 0], ["Mg", "4g", 0.1112, 0.2647, 0], ["Mg", "4h", 0.1731, 0.6114, 0.5], ["Au", "4h", 0.1546, 0.8644, 0.5], ["Zn", "2c", 0, 0.5, 0]], "relaxed_in": "r²SCAN", "starting_structure": "a calculated one from the Alexandria database"}, "values": {"plasma_frequency_eV": 6.18, "rms_fermi_velocity_1e5_m_per_s": 9.48, "resistivity_times_mean_free_path_1e-16_ohm_m2": 12.9, "lowest_plasma_frequency_eV": 5.93, "highest_plasma_frequency_eV": 6.58, "resistivity_times_mean_free_path_along_best_axis_1e-16_ohm_m2": 11.6, "resistivity_times_mean_free_path_along_worst_axis_1e-16_ohm_m2": 13.8}, "ground_state": {"method": "r²SCAN", "program": "dft", "energy_above_hull_meV_per_atom": 60, "magnetic_order": "none"}, "notes_on_the_results": {"notes": ["The plasma frequency is 6.58 eV along c, 6.01 along b and 5.93 along a, with a root mean square of 6.18. On their own k-mesh, these sums have 0.30 states per eV and atom at the Fermi level.", "The resistivity times λ is 11.6 × 10⁻¹⁶ Ω m² along c, 13.5 along a and 13.8 along b, with a harmonic mean of 12.9."]}, "run_times": {"this_property": ["r²SCAN single point with band energies, 10 runs (16 atoms, 168 k-points): from 25 s (bands at 56 k-points) to 96 s (bands at 1,092 k-points) on 16 vCPUs (Intel Xeon), summing to 10 min.", "BoltzTraP2, band interpolation and Boltzmann transport, 5 runs (16 atoms): from 10 s (9 bands, 56 irreducible k-points) to 33 s (10 bands, 2,184 irreducible k-points) on 4 vCPUs (Intel Xeon), summing to 87 s.", "Together these used 2.8 vCPU-hours."]}}